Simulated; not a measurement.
{"material": "amorphous SiO₂/largely crystalline HfO₂ with an oxide layer of 50% Dy and 50% Ra, at 3.6×10¹⁴ cations/cm²", "family": "thinner and thicker dipole layers between amorphous silica and largely crystalline hafnia", "design": {"dopant": "Ra", "codopant": "Dy", "share": 50, "cations": 4}, "added_cations_1e14_per_cm2": {"Dy": 1.81, "Ra": 1.81}, "method": "Learned potentials made this structure. NEP89 quenched the two films, and PET-MAD relaxed them, and then, with every mass set to 25 u, melted the middle of the stack at 5000 K, held it at 3200 K for 4.5 ps, cooled it to 1400 K in 9 ps and then to 100 K, and relaxed it. r²SCAN in our DFT code at 500 eV (PAW, Γ point, dipole correction) then relaxed it for up to 12 steps, towards 0.12 eV/Å. Atoms tagged 0 stayed where the potentials put them, and those tagged 2 moved as one body. The undoped stacks' and crystalline oxides' values were calculated beforehand in our DFT code, with the same PAW files. A threshold shift is the vacuum step of a blank, which is the same stack with a layer of HfO₂, less this stack's. The learned potential is poor for open 4f shells, so it melted Y in place of Dy, and only the DFT relaxation tells the two apart. There Dy is trivalent, with its 4f electrons held in the core, so their levels are left out of the gap. The blank's layer has as many cations as this one. What HSE06 adds to the blank is taken from a blank with eight. No cell was tested for whether bonds still join the silica to the hafnia.", "check_against_measurements": "At this dose the method failed its check. With La, Al and Y, mean shifts from the blank were 0.165 V off, where predicting no shift gives 0.166, though the three came out in the measured order. From the stack with no layer, which wasn't the check's zero, they were 0.05 V off. The measured values were interpolated or scaled from other doses, and the other elements and quantities are unchecked at this one. Measured with Dy alone, in other stacks: about −0.25 V from a 1 nm cap, of which an unknown share reached the interface (Van Elshocht et al., Journal of Vacuum Science and Technology B 27, 209, 2009). No measured shift was compared for Ra.", "limits": "There is no silicon channel, gate metal or fixed charge, and the layer was put at the interface by hand. The potentials have no explicit long-range electrostatics. PET-MAD's energies favour large dipoles more than r²SCAN's do, so it probably exaggerates differences between layers. The slab's free faces can set its gap. The melt's height is fixed by an assumed volume for each oxide, which the added thickness mostly repeats.", "note": "This is one small glass. Its step scatters from glass to glass by 0.6 to 1.2 V, depending on the layer, so only the mean of many is a prediction. A state's shares are as our DFT code divides it among the atoms, and another division would give other shares.", "caution": "Some of these results are doubtful; see the notes after them.", "zero_of_the_shifts": "The blank only adds HfO₂ to HfO₂, which should shift nothing, yet its vacuum step lies 0.21 ± 0.05 V from that of the stack with no layer, for an unknown cause. So the zero of these shifts is unsure by about that much, and those from the blank were mostly more negative than the measured ones.", "threshold_shift_of_all_cells_V": {"mean": -0.518, "standard_error": 0.079, "cells": 128, "mean_from_the_stack_with_no_layer": -0.305}, "r2SCAN": {"vacuum_step_hafnia_less_silica_eV": -1.206, "slab_gap_eV": 3.744, "highest_filled_state_shares": {"Si": 0.0, "O": 0.95, "Hf": 0.05, "Dy": 0.0, "Ra": 0.0}, "lowest_empty_state_shares": {"Si": 0.0, "O": 0.48, "Hf": 0.52, "Dy": 0.0, "Ra": 0.0}, "threshold_shift_V": -0.614, "largest_force_left_eV_per_angstrom": 0.241, "dopants": {"Dy": {"effective_coordination_number": 4.78, "oxygen_bond_angstrom": 2.202, "share_of_its_oxygens_on_Si": 0.6, "share_of_its_oxygens_on_Hf": 0.7}, "Ra": {"effective_coordination_number": 6.96, "oxygen_bond_angstrom": 2.877, "share_of_its_oxygens_on_Si": 0.13, "share_of_its_oxygens_on_Hf": 1.0}}, "Si_O_Si_bridges": 42, "oxygens_on_one_Si": 12, "O_O_bonds": 0}, "structure_from_the_learned_potentials": {"cell_angstrom": [10.5, 10.5, 28.0], "elements": "Si Si Si O O O O O Si O O O O O O O O O Si O Si O O O Si O O O O O Si O Si O O Si Si O Si Si Si O O O Si O O O Si O O Si O Si Si O O O O O O O O Si O O O Si Si O Si Si Hf O O Hf Hf O Hf O O O O O O Hf O Hf O Hf Hf O O Hf Hf O O O O Hf O O Hf O O O O Hf Hf Hf O Hf O O O O O Hf O O O O O Hf O Hf Hf O Hf O O O Hf O Hf O O O O O Hf O O O O Dy O Ra O Ra O O Dy", "tags": "101000110010010110110100101010110101100011110110011011010001100101011000122122212221121222221212122211121121112211112121112121221111222221211121111111111", "positions_angstrom": [[5.678, 9.402, 10.739], [5.356, 6.507, 5.891], [5.497, 1.67, 9.197], [4.18, 5.397, 5.73], [1.628, 4.806, 5.658], [1.114, 8.47, 7.825], [4.826, 2.697, 10.248], [4.427, 4.292, 12.288], [8.049, 5.33, 6.103], [6.78, 2.412, 8.556], [8.251, 1.157, 13.252], [6.089, 2.103, 6.039], [2.906, 4.525, 7.954], [0.024, 3.412, 15.113], [0.042, 10.028, 6.026], [8.082, 3.293, 11.521], [7.724, 9.71, 15.556], [6.75, 5.894, 5.298], [3.223, 5.53, 9.232], [4.331, 9.348, 11.68], [1.043, 8.726, 6.233], [5.574, 8.144, 9.732], [2.514, 9.02, 5.674], [9.442, 9.755, 8.359], [0.48, 1.115, 9.601], [4.476, 9.098, 7.577], [0.746, 7.015, 11.656], [7.927, 3.803, 6.611], [2.584, 2.711, 15.33], [8.487, 1.21, 6.808], [9.356, 3.634, 10.587], [10.405, 5.5, 17.006], [0.017, 8.71, 8.983], [10.488, 4.35, 11.484], [3.513, 2.834, 6.017], [1.084, 2.246, 14.735], [7.586, 2.581, 12.881], [0.571, 7.324, 5.572], [4.574, 1.642, 6.39], [4.758, 7.742, 8.411], [4.72, 2.725, 11.838], [9.786, 2.134, 10.083], [1.855, 10.295, 12.453], [3.481, 1.925, 12.434], [0.358, 5.767, 6.011], [1.741, 1.642, 10.498], [0.554, 9.937, 10.018], [5.62, 6.753, 7.474], [9.351, 6.058, 8.537], [2.174, 5.232, 10.424], [8.977, 4.765, 9.467], [4.083, 9.208, 5.996], [4.677, 5.543, 10.083], [1.137, 5.472, 11.686], [9.804, 0.37, 7.23], [9.729, 7.376, 9.411], [4.896, 7.964, 5.272], [0.142, 5.61, 7.632], [4.504, 1.344, 7.995], [6.977, 9.238, 11.649], [4.352, 6.91, 12.528], [0.369, 1.413, 7.935], [4.37, 0.25, 5.572], [5.071, 5.716, 11.651], [9.456, 5.36, 5.276], [4.416, 7.586, 16.432], [3.315, 7.041, 8.577], [4.262, 8.491, 13.064], [2.014, 1.306, 12.081], [8.207, 6.273, 7.423], [3.06, 4.377, 6.331], [7.349, 2.369, 7.02], [7.495, 9.864, 13.435], [10.001, 5.253, 22.672], [6.504, 8.06, 22.727], [8.078, 8.226, 18.795], [1.254, 9.211, 22.296], [10.003, 0.003, 22.673], [8.251, 3.96, 22.301], [6.583, 5.715, 12.18], [1.253, 7.741, 20.906], [1.251, 5.217, 20.714], [3.001, 5.253, 22.668], [9.152, 8.851, 13.503], [7.681, 3.567, 14.13], [3.003, 1.378, 21.198], [0.857, 1.018, 15.756], [8.254, 9.21, 22.301], [6.499, 2.81, 22.728], [6.502, 1.374, 21.203], [1.252, 3.961, 22.296], [8.25, 2.49, 20.914], [4.847, 0.075, 16.596], [3.003, 6.627, 21.198], [2.119, 1.762, 17.324], [4.761, 10.466, 20.715], [6.013, 2.17, 12.601], [3.003, 8.063, 22.723], [4.758, 5.218, 20.716], [4.753, 3.961, 22.298], [7.44, 4.14, 17.399], [2.692, 6.363, 19.007], [0.829, 9.683, 18.775], [8.253, 7.74, 20.912], [2.324, 5.771, 15.8], [0.557, 1.095, 18.387], [8.252, 5.214, 20.718], [0.342, 5.371, 15.086], [8.892, 7.88, 15.365], [5.841, 8.9, 16.059], [4.755, 7.742, 20.91], [10.0, 1.375, 21.201], [1.977, 9.087, 17.353], [9.039, 6.01, 14.489], [8.318, 7.18, 17.15], [6.95, 7.384, 14.871], [8.252, 10.465, 20.718], [8.621, 5.251, 18.426], [6.502, 5.251, 22.675], [9.509, 9.487, 18.213], [5.355, 4.992, 15.05], [2.269, 3.58, 17.96], [1.251, 10.466, 20.714], [7.011, 5.473, 14.128], [10.006, 8.063, 22.724], [5.077, 0.166, 18.572], [4.756, 9.211, 22.299], [1.25, 2.49, 20.907], [1.159, 5.107, 18.596], [6.409, 1.437, 19.021], [9.986, 3.936, 18.986], [9.917, 6.839, 19.188], [6.504, 6.625, 21.202], [4.753, 2.492, 20.908], [10.002, 6.626, 21.2], [6.503, 0.001, 22.677], [3.004, 0.004, 22.666], [1.631, 5.177, 13.245], [3.0, 2.813, 22.722], [2.932, 8.392, 14.023], [2.509, 7.771, 15.952], [3.199, 0.971, 18.849], [10.003, 2.813, 22.725], [0.504, 7.66, 15.118], [5.416, 9.229, 13.984], [3.447, 4.474, 14.358], [6.382, 9.118, 18.139], [4.965, 5.078, 17.919], [6.876, 6.546, 19.135], [8.544, 1.815, 17.069], [5.806, 0.304, 9.972], [1.052, 2.119, 13.129], [0.776, 8.617, 12.985]]}, "structure_after_r2SCAN": {"cell_angstrom": [10.5, 10.5, 28.0], "elements": "Si Si Si O O O O O Si O O O O O O O O O Si O Si O O O Si O O O O O Si O Si O O Si Si O Si Si Si O O O Si O O O Si O O Si O Si Si O O O O O O O O Si O O O Si Si O Si Si Hf O O Hf Hf O Hf O O O O O O Hf O Hf O Hf Hf O O Hf Hf O O O O Hf O O Hf O O O O Hf Hf Hf O Hf O O O O O Hf O O O O O Hf O Hf Hf O Hf O O O Hf O Hf O O O O O Hf O O O O Dy O Ra O Ra O O Dy", "tags": "101000110010010110110100101010110101100011110110011011010001100101011000122122212221121222221212122211121121112211112121112121221111222221211121111111111", "positions_angstrom": [[5.796, 9.39, 10.688], [5.356, 6.507, 5.891], [5.52, 1.64, 9.188], [4.18, 5.397, 5.73], [1.628, 4.806, 5.658], [1.114, 8.47, 7.825], [4.812, 2.633, 10.239], [4.45, 4.373, 12.211], [8.049, 5.33, 6.103], [6.78, 2.412, 8.556], [8.156, 1.115, 13.214], [6.089, 2.103, 6.039], [2.906, 4.525, 7.954], [0.142, 3.357, 15.067], [0.042, 10.028, 6.026], [8.062, 3.232, 11.448], [7.788, 9.743, 15.509], [6.75, 5.894, 5.298], [3.247, 5.523, 9.22], [4.448, 9.423, 11.61], [1.043, 8.726, 6.233], [5.622, 8.129, 9.697], [2.514, 9.02, 5.674], [9.442, 9.755, 8.359], [0.504, 1.11, 9.597], [4.476, 9.098, 7.577], [0.816, 6.968, 11.689], [7.927, 3.803, 6.611], [2.63, 2.441, 15.241], [8.487, 1.21, 6.808], [9.365, 3.624, 10.583], [10.527, 5.499, 16.894], [0.017, 8.71, 8.983], [10.486, 4.346, 11.498], [3.513, 2.834, 6.017], [1.104, 2.109, 14.684], [7.58, 2.578, 12.849], [0.571, 7.324, 5.572], [4.574, 1.642, 6.39], [4.758, 7.742, 8.411], [4.713, 2.797, 11.811], [9.83, 2.137, 10.083], [2.126, 10.263, 12.397], [3.41, 2.131, 12.456], [0.358, 5.767, 6.011], [1.786, 1.611, 10.47], [0.555, 9.93, 10.02], [5.62, 6.753, 7.474], [9.351, 6.058, 8.537], [2.2, 5.19, 10.399], [8.994, 4.76, 9.462], [4.083, 9.208, 5.996], [4.723, 5.535, 10.008], [1.191, 5.422, 11.675], [9.804, 0.37, 7.23], [9.736, 7.374, 9.41], [4.896, 7.964, 5.272], [0.142, 5.61, 7.632], [4.504, 1.344, 7.995], [7.101, 9.168, 11.575], [4.466, 6.994, 12.382], [0.369, 1.413, 7.935], [4.37, 0.25, 5.572], [5.149, 5.753, 11.572], [9.456, 5.36, 5.276], [4.585, 7.44, 16.29], [3.315, 7.041, 8.577], [4.346, 8.541, 12.976], [2.062, 1.287, 12.056], [8.207, 6.273, 7.423], [3.06, 4.377, 6.331], [7.349, 2.369, 7.02], [7.613, 9.733, 13.392], [10.183, 5.053, 22.449], [6.687, 7.86, 22.505], [8.156, 8.071, 18.562], [1.437, 9.011, 22.074], [10.185, -0.197, 22.45], [8.434, 3.761, 22.078], [6.673, 5.711, 12.069], [1.435, 7.541, 20.683], [1.434, 5.017, 20.491], [3.184, 5.054, 22.445], [9.38, 8.923, 13.544], [7.815, 3.626, 14.027], [3.185, 1.178, 20.975], [0.758, 0.877, 15.674], [8.437, 9.01, 22.078], [6.682, 2.611, 22.506], [6.684, 1.174, 20.98], [1.434, 3.761, 22.073], [8.433, 2.29, 20.692], [4.872, -0.08, 16.441], [3.186, 6.427, 20.975], [2.069, 1.435, 17.287], [4.943, 10.267, 20.492], [5.97, 2.279, 12.642], [3.186, 7.864, 22.5], [4.94, 5.018, 20.493], [4.935, 3.761, 22.075], [7.598, 3.984, 17.28], [2.856, 6.201, 18.782], [0.722, 9.154, 18.615], [8.436, 7.54, 20.689], [2.45, 5.619, 15.737], [0.524, 0.675, 18.356], [8.434, 5.014, 20.495], [0.424, 5.316, 14.959], [9.127, 7.989, 15.432], [5.955, 8.818, 15.926], [4.938, 7.542, 20.687], [10.183, 1.175, 20.978], [2.099, 8.934, 17.338], [9.181, 6.063, 14.456], [8.222, 6.953, 16.914], [7.178, 7.548, 14.58], [8.434, 10.265, 20.495], [8.754, 5.133, 18.181], [6.684, 5.051, 22.452], [9.589, 9.093, 17.436], [5.458, 5.014, 14.847], [2.331, 3.291, 17.798], [1.433, 10.266, 20.491], [7.15, 5.554, 14.014], [10.188, 7.863, 22.501], [5.183, 0.052, 18.396], [4.939, 9.011, 22.076], [1.433, 2.29, 20.684], [1.368, 4.896, 18.35], [6.584, 1.248, 18.811], [10.167, 3.896, 18.814], [10.111, 7.072, 18.967], [6.686, 6.425, 20.979], [4.936, 2.292, 20.686], [10.184, 6.426, 20.977], [6.686, -0.199, 22.454], [3.186, -0.196, 22.444], [1.756, 5.064, 13.191], [3.183, 2.613, 22.499], [3.057, 8.335, 13.984], [2.68, 7.612, 15.891], [3.333, 0.875, 18.738], [10.185, 2.613, 22.502], [0.697, 7.62, 15.063], [5.487, 9.262, 13.902], [3.536, 4.257, 14.313], [6.455, 8.979, 18.003], [5.085, 4.935, 17.706], [7.056, 6.386, 18.944], [8.672, 1.621, 16.813], [5.942, 0.28, 9.901], [0.968, 1.936, 13.08], [0.943, 8.618, 12.967]]}, "notes_on_the_results": {"known_limit": "Where our DFT code holds a lanthanide's 4f shell in the core, it uses pslibrary's PAW files with an added f projector. That projector was set by agreement with VASP, so a repeat in VASP isn't wholly independent. "}, "run_times": ["melt and quench of 2 cells with the learned potential PET-MAD, 64 runs (153 atoms): 2,595 to 5,361 s each on 4 vCPUs (AMD EPYC, Intel Xeon).", "r²SCAN relaxation in our DFT code, 128 runs (153 atoms): 208 to 2,687 s each on 16 vCPUs (AMD EPYC, Intel Xeon).", "HSE06 single point in our DFT code, 4 runs (153 atoms): 413 to 945 s each on 16 vCPUs (AMD EPYC, Intel Xeon)."]}